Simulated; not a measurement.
{"formula": "TiCu2Al3", "space_group": "Cmmm", "property": "Bader charges", "method": {"name": "r²SCAN, with Bader's analysis of the density", "program": "our DFT code", "known_error": "In our tests on over 100 crystals, our DFT code's and VASP's mean charges of an element differed by 0.01 e in the median, and by about 0.3 e at most, in perchlorates, where our DFT code's match a calculation with all the electrons."}, "notes": ["Sites are numbered by element in the order of the structure's list, and are given only where an element's atoms differ by 0.05 e or more.", "A Bader charge is not an oxidation state: in a salt it's usually smaller, and in an alloy it also counts how the atoms share the space.", "Our own script averages the atoms' charges, and gives any maximum of the density on a bond between two like atoms of a non-metal or metalloid to those atoms.", "Electrons between the atoms, as in an electride, count as an atom's unless the density has a maximum there."], "values": {"mean_charges_e": {"Ti": 0.95, "Cu": -1.0, "Al": 0.35}, "charges_of_unlike_sites_e": {"Al1": 0.14, "Al2": 0.45}, "mean_basin_volumes_Å3": {"Ti": 11.7, "Cu": 16.6, "Al": 13.2}}, "structure": {"cell": {"a": 3.857, "b": 11.593, "c": 3.772}, "sites": [["Ti", "2a", 0, 0, 0], ["Cu", "4i", 0, 0.3232, 0], ["Al", "2c", 0.5, 0, 0.5], ["Al", "4j", 0, 0.1689, 0.5]], "relaxed_in": "r²SCAN", "starting_structure": "a calculated one from the Alexandria database"}, "ground_state": {"method": "r²SCAN", "program": "our DFT code", "energy_above_hull_meV_per_atom": 71, "magnetic_order": "none"}, "run_times": {"this_property": ["Our DFT code, r²SCAN single point with Bader charges (6 atoms, 972 k-points): 20 s on 4 vCPUs (AMD EPYC)."]}}